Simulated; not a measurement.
{"formula": "TaRh2Ir", "space_group": "P4/mmm", "property": "Mössbauer parameters", "of": {"nucleus": "193Ir"}, "method": {"name": "r²SCAN", "program": "dft", "known_error": "These runs use's own PAW data, which differ from the ground state's."}, "notes": ["Spin–orbit coupling is left out, which can move the gradients at and beside Ta and Ir. In our tests it moved some heavy elements' by next to nothing, and Bi's in Bi₂Se₃ by over half."], "values": {"sites": {"Ir": {"isomer_shift_mm_per_s": 0.9, "quadrupole_splitting_mm_per_s": -0.91, "Vzz_1e21_V_per_m2": -5.9, "asymmetry": 0, "Vzz_axis": "along c"}}}, "structure": {"cell": {"a": 3.864, "c": 3.899}, "sites": [["Ta", "1a", 0, 0, 0], ["Rh", "2e", 0, 0.5, 0.5], ["Ir", "1c", 0.5, 0.5, 0]], "relaxed_in": "r²SCAN", "starting_structure": "a calculated one from the Alexandria database"}, "ground_state": {"method": "r²SCAN", "program": "dft", "energy_above_hull_meV_per_atom": 0, "magnetic_order": "none"}, "notes_on_the_results": {"notes": ["The parameters are for atoms at rest. Velocities are for the γ ray of 73 keV. The splitting has the sign of eQVzz, for the ground level's tabulated quadrupole moment Q of +751 mb (Stone, IAEA, INDC(NDS)-0833, 2021).", "By Löwdin's projections in the DFT code, Ir's d orbitals hold 7.91 electrons, and dxy + dx²−y² − (dxz + dyz)/2 − dz² is 0.00, with z along the axis of Vzz. These counts move charge from anions to cations, so they compare only between sites with like neighbours, and to about 0.03 electron. A positive imbalance makes Vzz more positive, but uneven p orbitals, which aren't counted, often outweigh it.", "The isomer shift is against Ir metal, from the density at the nucleus by a straight line that is fitted to the measured shifts of 7 sites. So few sites make the known error itself unsure, and five of them are complex ions, which we calculated in salts of our own choice."]}, "run_times": {"this_property": ["r²SCAN single point with electric field gradients (4 atoms, 17,100 k-points): 2.4 min on 4 vCPUs (Intel Xeon).", "r²SCAN single point with electric field gradients on a coarser k-mesh as a check (4 atoms, 6,750 k-points): 1.9 min on 4 vCPUs (Intel Xeon).", "r²SCAN single point (4 atoms, 3,456 k-points): 21 s on 4 vCPUs (AMD EPYC).", "Together these used 19 vCPU-minutes."]}}